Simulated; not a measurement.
{"formula": "LaScCu2Ga2", "space_group": "P-3m1", "property": "optical response and colour of a metal", "method": {"name": "r²SCAN", "program": "dft", "known_error": "In our tests on 21 metals, its reflectance near 633 nm missed the measured one by 4 percentage points in the median, but by 19 to 28 in copper, TiN and AuAl₂, and in an earlier test by 38 in VN."}, "notes": ["The spectrum is that of independent particles, without local fields or spin–orbit coupling. The free electrons' damping isn't calculated, but taken as 0.1 eV. The transitions between bands are smeared by 0.1 eV, and their lifetimes, which would smooth peaks and dips, are left out.", "A reflectance is a flat surface's at normal incidence, and the colour is that of its mirror reflection in daylight. They and ε are means over polarisations. The film is free-standing and has that mean ε, and the sunlight is AM1.5G. The sphere is far smaller than the wavelength, and a value for a range is a mean over photon energy.", "r²SCAN puts the filled d bands of Cu too high, so any transitions from them begin too low, in a true metal by some tenths of an eV. r²SCAN misplaces the f levels of La, so the transitions from or to them are unreliable.", "The lowest plasmon is taken as the first energy at which ε₁ rises through zero with an ε₂ under 2, or under 5 if that zero is sharp. The strongest peak of energy loss can lie far higher. Over 8 eV ε₁ often grazes zero, so the plasmon can be many eV wide, and another zero could have counted. Its energy hasn't been tested against measurement."], "values": {"unscreened_plasma_energy_of_free_electrons_eV": 3.61, "least_unscreened_plasma_energy_over_polarisations_eV": 3.27, "polarisation_of_plasmon_and_onset": "across c", "lowest_plasmon_eV": 13.21, "interband_onset_eV": null, "reflectance_percent": {"450 nm": 47, "550 nm": 44, "633 nm": 49, "650 nm": 48}, "permittivity_at_633_nm": {"ε1": -0.32, "ε2": 17}, "interband_ε2": {"0.5 eV": 33, "0.75 eV": 41, "1 eV": 34, "1.25 eV": 20, "1.5 eV": 19, "2 eV": 16, "3 eV": 11, "5 eV": 9.3}, "plasmonic_quality_−ε1/ε2_at_633_nm": 0.02, "colour_CIELAB": {"L*": 73, "a*": 4, "b*": -1, "C*": 4}, "sunlight_absorbed_by_an_opaque_piece_percent": 46, "daylight_through_a_10_nm_film_percent": 34, "width_of_hyperbolic_range_eV": 0.0, "absorption_of_a_small_sphere_in_water_um2_per_um3": {"400 to 700 nm": 18, "700 to 1350 nm": 7.3}, "mean_interband_ε2_from_800_to_2500_nm": 30}, "structure": {"cell": {"a": 4.305, "c": 7.202}, "sites": [["La", "1a", 0, 0, 0], ["Sc", "1b", 0, 0, 0.5], ["Cu", "2d", "1/3", "2/3", 0.3149], ["Ga", "2d", "1/3", "2/3", 0.7012]], "relaxed_in": "r²SCAN", "starting_structure": "a calculated one from the Alexandria database"}, "ground_state": {"method": "r²SCAN", "program": "dft", "energy_above_hull_meV_per_atom": 0, "magnetic_order": "none"}, "notes_on_the_results": {"notes": ["The free electrons' plasma energy is 3.61 eV (3.8 across c and 3.3 along c). The plasmon is given for light polarised across c, where the crystal conducts best. That polarisation's ε₁ first rises through zero at 0.60 eV, but with an ε₂ of 52 that is too damped to count as a plasmon. The lowest zero that is sharp, or has little loss, is the plasmon at 13.21 eV.", "Up to 8 eV, the mean ε₂ of the transitions between bands has local peaks of 41 at 0.8 eV and 10 at 4.8 eV. For light polarised across c, the ε₂ of the transitions between bands is already over 1 at 0.3 eV, the lowest energy that is looked at, so no onset is given. A clear window, in which it stays under 1 just above the plasmon, is looked for only where the plasmon lies under 5 eV.", "At 633 nm, by axis, ε is 1.4 + 12i across c and −3.7 + 28i along c. Depending on the polarisation, it reflects 43% across c and 61% along c, a contrast of 19 points by the unrounded values.", "The absorption of a small sphere of it in water has no strong, clear peak between 0.5 and 5 eV, but rises to 53 μm² per μm³ by 5 eV. The sphere's plasmon needs ε₁ near −3.5 and a small ε₂.", "From 1.85 eV to 3.44 eV, ε₁ is negative for one polarisation and positive for another, and that is the widest of several such stretches. But to count as hyperbolic it has to be larger in size than ε₂ in both, and no such range is 0.05 eV wide. Within that stretch it comes nearest at 2.27 eV, where ε is 3.9 + 10i across c and −5.6 + 14i along c."]}, "run_times": {"this_property": ["r²SCAN single point with independent-particle optics (6 atoms, 600 k-points, 95 bands, k·p interpolation between the k-points): 78 s on 4 vCPUs (AMD EPYC)."]}}